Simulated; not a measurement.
{"formula": "Hg3CdS4", "space_group": "Pmn2_1", "property": "point defect", "of": {"defect": "F on S's site", "site": ["S", "2a", 0, 0.8332, 0.1262]}, "method": {"name": "r²SCAN+rVV10 supercell at one k-point, searched from several starting structures in PBEsol, corrected for its size, and set against HSE06's band edges", "program": "VASP 6.6.1, with our DFT code for the band edges and the permittivity, and pydefect 0.10.1 for the correction"}, "notes": ["F₂ is taken as no richer than at 1000 K and 1 bar, and all else is at 0 K."], "caution": "Some of these results are doubtful; see the notes after them.", "values": {"host_band_gap_eV": 0.89, "stable_charges": [1, 0], "transition_levels": [{"charges": "+1/0", "above_valence_band_eV": 0.89, "below_conduction_band_eV": 0.0, "kind": "shallow donor"}], "formation_energy_with_fermi_level_at_valence_band_top_eV": {"+1": 0.07, "0": 0.95, "-1": 2.28}, "formation_energy_with_fermi_level_in_mid_gap_eV": 0.51, "growth_for_these_energies": {"favours_the_defect": "most", "chemical_potentials_from_elements_at_0_K_eV": {"F": -3.25, "S": -0.48}, "in_equilibrium_with": ["the phases into which the crystal would decompose, in its place", "elemental Hg", "solid CdS from the Materials Project", "solid HgS from the Materials Project", "solid CdF₂ from the Materials Project"]}}, "structure": {"cell": {"a": 8.323, "b": 7.209, "c": 6.791}, "sites": [["Hg", "2a", 0, 0.1672, 0], ["Hg", "4b", 0.2497, 0.3333, 0.4999], ["Cd", "2a", 0, 0.8327, 0.4997], ["S", "2a", 0, 0.1641, 0.6231], ["S", "2a", 0, 0.8332, 0.1262], ["S", "4b", 0.2486, 0.6673, 0.6229]], "relaxed_in": "r²SCAN+rVV10", "starting_structure": "a calculated one from the Alexandria database"}, "ground_state": {"method": "r²SCAN+rVV10", "program": "our DFT code", "energy_above_hull_meV_per_atom": 36, "magnetic_order": "none"}, "notes_on_the_results": {"notes": ["Charges from +1 to −1 were calculated, in a supercell of 48 atoms whose images lie 9.9 Å apart. There, at one mean-value k-point, away from Γ, VASP relaxed 13 defect structures with PBEsol, and then, with r²SCAN+rVV10, the best at each charge that the defect held. A relaxation stops, often at its first step in the second functional, once it is predicted to gain under 4 meV more in the first or 8 meV in the second, and that gain is counted. One that runs out of steps may have up to 50 meV left. The size correction (after Kumagai and Oba) uses a static permittivity of 15.6 to 16.8 by axis, from our DFT code's perturbation theory with r²SCAN. That functional gives this crystal a direct gap of only 0.31 eV, so the permittivity is a rough one, from a coarse k-mesh that avoids the points of high symmetry. Of three sites it is on the one that is lowest at a charge of +1, by 0.01 and 0.02 eV in PBEsol. Its other charges were started only there, and on another site its levels may differ.", "Aligned by the mean electrostatic potential, HSE06's valence-band top lies 0.34 eV below r²SCAN+rVV10's, and its conduction-band bottom 0.29 eV above r²SCAN+rVV10's, whose gap is 0.26 eV with the supercell's settings. These values leave out spin–orbit coupling, which narrows the ground state's gap by 0.04 eV. Unless it is said below, a deep level stays put while those edges move, so its depth changes by that edge's shift.", "The level (+1/0) is shallow: no deeper state of its electron was found by a search that began in PBEsol, and a hydrogen-like model with a calculated band mass of 0.076 free-electron masses binds it by under 0.01 eV. No negative state was found to be stable in the gap (though the crossing (+1/−1) lies only 0.22 eV inside the conduction band).", "At a charge of +1, it has 1 Cd at 2.17 Å and 1 Hg at 2.56 Å, where S had 1 Cd at 2.54 Å and 3 Hg at 2.55 Å (of which 2 Hg are now 2.87 to 3.32 Å away), and lies 0.3 Å off the site.", "At a charge of −1 it or the atoms near it can rearrange, but the best such structure that was found misses being stable by 0.44 eV where it comes nearest: it has 1 Cd at 2.17 Å and 2 Hg at 2.39 to 2.72 Å, where S had 1 Cd at 2.54 Å and 3 Hg at 2.55 Å (of which 1 Hg is now 2.97 Å away), and lies 1.2 Å off the site, and 2 Hg atoms have moved 0.7 to 0.8 Å towards the defect's site.", "These energies put the crystal 36 meV per atom above its competing phases of other formulas, so it is taken as level with them, which narrows the chemical potentials' range or fixes them.", "With so narrow a gap in r²SCAN the bands are far from parabolic, so the band mass is rough, and so is a shallow level's depth. Only the nearest neighbours are listed, so longer bonds may be left out.", "Another form of this crystal is 1 meV per atom lower, so this one may be unstable to a distortion that this supercell can't hold.", "The remaining notes are on the crystal's structure and ground state.", "In r²SCAN+rVV10, a gap as narrow as this crystal's is often half the real one, or less."], "on_the_method": {"known_error": "Twenty donors' levels were 0.15 eV from measured ones on average, but the seven deeper than 0.1 eV were 0.4 off and the worst 1.4; formation energies were 0.5 eV off for Schottky and Frenkel pairs, nearly all in halides, and a like calculation of neutral oxygen vacancies was 0.8 eV off."}}, "run_times": {"this_property": ["Our DFT code, r²SCAN single point, 2 runs (16 atoms): 17 s (24 k-points) and 50 s (96 k-points) on 4 vCPUs (AMD EPYC).", "Our DFT code, r²SCAN single point with band energies (16 atoms, 72 k-points, bands at 93 k-points): 28 s on 16 vCPUs (AMD EPYC).", "Our DFT code, r²SCAN single point with band energies (16 atoms, 72 k-points, bands at 4 k-points): 35 s on 4 vCPUs (AMD EPYC).", "Our DFT code, HSE06 single point (16 atoms, 54 k-points): 2.0 min on 32 vCPUs (AMD EPYC).", "Our DFT code, r²SCAN single point with band energies (16 atoms, 54 k-points, bands at 4 k-points): 30 s on 4 vCPUs (AMD EPYC).", "Our DFT code, r²SCAN DFPT permittivity and Born charges with their ground state (16 atoms, 24 k-points): 4.3 min on 16 vCPUs (AMD EPYC).", "Our DFT code, r²SCAN DFPT Γ-point phonons with their ground state (16 atoms, 24 k-points): 37 min on 16 vCPUs (AMD EPYC).", "pydefect, finite-size charge corrections, 13 runs: 2 to 3 s each on 4 vCPUs, summing to 27 s.", "Its runs, timed or not, include those on the perfect crystal, and any on an element, but not those behind its hull of competing phases."]}}